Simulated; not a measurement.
{"formula": "Sc2SeS2", "space_group": "Immm", "property": "point defect", "of": {"defect": "N on Se's site"}, "method": {"name": "r²SCAN supercell at one k-point, searched from several starting structures in PBEsol, corrected for its size, and set against HSE06's band edges", "program": "VASP 6.6.1, with our DFT code for the band edges and the permittivity, and pydefect 0.10.1 for the correction", "known_error": "Twenty-four acceptors' levels were 0.26 eV from measured ones on average, and mostly too deep, and localised holes were up to 0.8 eV too deep; formation energies were 0.5 eV off for Schottky and Frenkel pairs, nearly all in halides, and a like calculation of neutral oxygen vacancies was 0.8 eV off."}, "notes": ["Charges from +1 to −1 were calculated, in a supercell of 50 atoms whose images lie 10.9 Å apart. There, at one mean-value k-point, away from Γ, VASP relaxed ten defect structures with PBEsol, and then, with r²SCAN, the best at each charge that the defect held. A relaxation stops, often at its first step in the second functional, once it is predicted to gain under 4 meV more in the first or 8 meV in the second, and that gain is counted. One that runs out of steps may have up to 50 meV left. The size correction (after Kumagai and Oba) uses a static permittivity of 15 to 22 by axis.", "N₂ is taken as no richer than at 1000 K and 1 bar, and all else is at 0 K.", "Only the nearest neighbours are listed, so longer bonds may be left out.", "The remaining notes are on the crystal's structure and ground state.", "The gap in r²SCAN is typically 20 to 30% too narrow, by our tests."], "caution": "Some of these results are doubtful; see the notes after them.", "structure": {"cell": {"a": 3.765, "b": 5.112, "c": 11.86}, "sites": [["Sc", "4i", 0, 0, 0.1631], ["Se", "2b", 0, 0.5, 0.5], ["S", "4j", 0.5, 0, 0.3098]], "relaxed_in": "r²SCAN", "starting_structure": "a calculated one, made by putting other elements into a structure from the Materials Project or the Crystallography Open Database and relaxing it with the learned potential PET-OMat"}, "values": {"host_band_gap_eV": 2.13, "stable_charges": [0, -1], "further_charges_may_be_stable": true, "transition_levels": [{"charges": "0/-1", "above_valence_band_eV": 0.14, "below_conduction_band_eV": 1.99, "kind": "hole localised at the defect"}], "formation_energy_with_fermi_level_at_valence_band_top_eV": {"+1": 3.69, "0": 3.5, "-1": 3.65}, "formation_energy_with_fermi_level_in_mid_gap_eV": 2.58, "growth_for_these_energies": {"favours_the_defect": "most", "chemical_potentials_from_elements_at_0_K_eV": {"N": -1.03, "Se": -1.06}, "in_equilibrium_with": ["the phases into which the crystal would decompose, in its place", "N₂ gas at 1000 K and 1 bar", "solid Sc₂Se₃ from the Materials Project", "solid ScN from the Materials Project"]}, "unpaired_electrons": {"0": 1, "-1": 0}}, "ground_state": {"method": "r²SCAN", "program": "our DFT code", "energy_above_hull_meV_per_atom": 13, "magnetic_order": "none"}, "notes_on_the_results": {"notes": ["Aligned by the mean electrostatic potential, HSE06's valence-band top lies 0.27 eV below r²SCAN's, and its conduction-band bottom 0.28 eV above r²SCAN's, whose gap is 1.59 eV with the supercell's settings. Unless it is said below, a deep level stays put while those edges move, so its depth changes by that edge's shift.", "At the level (0/−1) the hole is localised on a single N (one with 3 Sc neighbours). Its energy is taken from the orbital that it empties, in the distorted cell with that orbital filled, since r²SCAN would spread it out, and moves with the valence-band top from r²SCAN to HSE06. It isn't known whether the defect can turn positive, since no starting structure put a second hole into the first one's distortion.", "At a charge of −1, it has 3 Sc at 2.07 Å, where Se had 4 Sc at 2.70 Å (of which 1 Sc is now 3.33 Å away), and lies 0.4 Å off the site. At a charge of 0 the defect has the localised hole. 62% of its orbital is on one N, with 23% in all on three Sc nearby. The N's 3 bonds to Sc, of 2.07 Å, lengthen by 0.18 Å.", "At a charge of +1 it or the atoms near it can rearrange, but the best such structure that was found misses being stable by 0.19 eV where it comes nearest: it has 3 Sc at 2.00 to 2.08 Å, where Se had 4 Sc at 2.70 Å (of which 1 Sc is now 3.32 Å away), and lies 0.4 Å off the site, and one Sc atom has moved 1.1 Å towards the defect's site, and two S have formed a bond of 2.11 Å.", "These energies put the crystal 13 meV per atom above its competing phases of other formulas, which is within the functional's error, so it is taken as level with them, which narrows the chemical potentials' range or fixes them.", "These further numbers aren't settled. The distortion that traps the hole costs 0.62 eV, so that its light would peak at 1.37 eV."]}, "run_times": {"this_property": ["Our DFT code, r²SCAN single point (5 atoms, 72 k-points): 5 s on 4 vCPUs (AMD EPYC).", "Our DFT code, HSE06 single point with band energies (5 atoms, 72 k-points, bands at 3 k-points): 80 s on 16 vCPUs (AMD EPYC).", "Our DFT code, r²SCAN single point with band energies (5 atoms, 243 k-points, bands at 4 k-points): 9 s on 4 vCPUs (AMD EPYC).", "Our DFT code, r²SCAN DFPT Γ-point phonons, permittivity and Born charges with their ground state (5 atoms, 144 k-points, further k-points of its own for the field's response): 17 s on 16 vCPUs (AMD EPYC).", "pydefect, finite-size charge corrections, 17 runs: 1 to 3 s each on 4 vCPUs, summing to 38 s.", "Its runs, timed or not, include those on the perfect crystal, and any on an element, but not those behind its hull of competing phases."]}}